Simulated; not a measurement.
{"film": "amorphous InGaZnO₄ (cooled at 3 K/ps)", "defect": "an oxygen vacancy", "method": "Plane-wave PAW DFT in VASP 6.6.1, with the potentials In_d, Ga_d_GW, Zn, O and H, at 450 eV, in a periodic amorphous cell of about 72 metal atoms, made self-consistent at the one k-point (¼, ¼, ¼). Each run begins with a rough one in PBEsol, which in a charged cell gives a BRMIX warning, as it starts from neutral atoms. Every run is a single point at a structure that r²SCAN relaxed in our DFT code, in a cell that a learned potential had quenched. A defect's structure is a minimum from a search about one site. It needn't be the lowest there, nor its charge the stable one. The cell has one defect for about 100 O, and a uniform background cancels any charge. Its O are matched to the perfect film's by the least movement, which also names any vacant site, and a distance from the defect is from the nearest of that site and its H. r²SCAN and LAK are meta-GGAs, and HSE06 is a screened hybrid. A quadrupole coupling, as NMR sees it, is C_Q = eQV_zz/h, where V_zz is the largest principal value in size of the electric field gradient at the nucleus, with the atoms at rest and no spin. η is that tensor's asymmetry, from 0 to 1, and near 1 the sign of C_Q means little. Q is 2.85783 for ²H, −25.58 for ¹⁷O, 772 for ¹¹⁵In, 107 for ⁷¹Ga and 122 for ⁶⁷Zn, in mb (Pyykkö, Mol. Phys. 116, 1328, 2018), the last good to 8%. The cores are frozen, so their polarisation is left out. The atoms described are any H, any hydroxyl's O, the nearest metal to any H on metal and, where electrons are trapped, the nearby metal or pair of metals whose spheres gain most s electrons in r²SCAN. Beside an H, those must also match the metals that hold the electrons in our DFT code. If that leaves no O or no metal, the most changed one is added, which is that within 4 Å whose 1s level the defect moves most, up or down. In, Ga and Zn count as bonded to O within 2.65, 2.35 and 2.5 Å, and to H within 2.45, 2.2 and 2.25, and H to O within 1.3.", "film's_making": "The film is modelled by 8 cubic, periodic and stoichiometric cells of 168 atoms, with no surface and no hydrogen of their own. A learned potential cooled each from a melt, at 3 K/ps from 1,900 to 700 K, at no pressure. r²SCAN relaxed the cells to zero pressure, though a cube keeps a shear stress of about 1 GPa, and aged them: it put a vacancy (neutral, and +2) or a proton at each O, or a hydride beside each metal atom, relaxed, undid that and relaxed again, and kept any form that was over 0.04 eV lower with no O–O or metal–metal bond. A wider search can still find lower ones. A sputtered or ALD film isn't made so, and its structure may differ.", "known_errors": "Against PySCF's r²SCAN with all electrons in 11 small molecules, the gradients at In, Ga and Zn were on average 10 to 12% too small with the usual potentials, and 2 to 4% with semicore ones, which free the next s and p shells. With either they were about 4% too small at O, and 3% too large at H. In four cells of amorphous InGaZnO₄, semicore potentials raised In's by 10%, Ga's by 9% and Zn's by 4%. No value here is corrected for that. In five defects' cells with the usual potentials, a cutoff of 600 eV or four k-points moved an element's in r²SCAN by under 1% on average. No larger cell was tried, and no second code has repeated a film.", "lab_check": "Against seven measured couplings of Zn, Ga and O in crystalline oxides and hydroxides, r²SCAN's median miss was 20%, which misses our bar of 15%, LAK's 20% and HSE06's 18%. r²SCAN's were 20 to 26% too small at three Ga, 43% at the one Zn, and up to 17% too large at three O. With semicore potentials, which we tried afterwards, its median miss was 18%. We found none at In or H, or in a film.", "series": "Quadrupole couplings: oxygen vacancies in amorphous InGaZnO₄ (cooled at 3 K/ps)", "cell": {"name": "cell 7, site 114", "atoms_with_no_defect": "In24 Ga24 Zn24 O96", "side_Å": 12.9, "film's_density_g/cm³": 5.88}, "charge": "0", "metals_about_the_vacant_site_in_the_perfect_film": "In3Zn", "atoms_within_4_Å_of_the_defect_or_described_below,_by_their_numbers_in_this_cell,_xyz_in_Å": "the vacant site: 0.00 0.00 0.00; In 4: 1.08 -0.38 -0.83; In 19: -0.53 0.64 1.82; O 101: -1.79 1.75 0.56; O 153: 0.30 0.81 -2.42; O 82: 2.35 1.34 -0.26; O 135: 1.26 -2.38 0.32; In 16: -1.16 2.00 -1.43; Zn 51: -0.68 -2.57 0.60; O 126: -1.40 -1.46 2.08; O 154: 0.97 2.17 1.90; Ga 36: 2.43 0.95 1.64; O 132: 1.33 -0.35 2.78; O 115: -3.06 -0.62 -0.47; O 163: 1.93 -1.71 -2.31; Ga 43: 2.15 -1.96 1.99; O 130: 3.30 -0.70 1.15; O 124: -1.62 -3.07 -0.98; Zn 57: -3.24 -1.20 1.34", "about_this_form": ["In r²SCAN this form's highest filled level lies over the conduction edge or within 0.3 eV of it, so in a larger cell the band may take its electrons."], "nuclei": [{"nucleus": "¹⁷O of atom 101", "is": "the most changed O within 4 Å", "neighbours_(and_how_many_O_each_metal_has)": "Ga at 1.86 Å (5 O), In at 2.10 Å (5 O), In at 2.10 Å (5 O)", "from_the_defect_Å": 2.57, "in_the_perfect_film": "Ga at 1.83 Å (5 O), In at 2.10 Å (6 O), In at 2.15 Å (5 O)", "moved_from_there_Å": 0.15, "in_the_perfect_film_in_r²SCAN": {"C_Q_MHz": 4.6, "η": 0.25}, "C_Q_MHz": {"r²SCAN": 5.67, "LAK": 5.23, "HSE06": 5.86}, "η": {"r²SCAN": 0.18, "LAK": 0.23, "HSE06": 0.17}}, {"nucleus": "¹¹⁵In of atom 4", "is": "a metal with a share of the trapped electrons", "neighbours": "O at 2.13, 2.16, 2.20 and 2.32 Å; nearest metal Ga at 3.11 Å", "from_the_defect_Å": 1.41, "in_the_perfect_film": "O at 2.14, 2.15, 2.19, 2.19, 2.29, 2.35 and 2.46 Å; nearest metal Ga at 3.09 Å", "moved_from_there_Å": 0.75, "s_electrons_gained_in_r²SCAN": 0.17, "in_the_perfect_film_in_r²SCAN": {"C_Q_MHz": -128, "η": 0.11}, "C_Q_MHz": {"r²SCAN": 174, "LAK": 176, "HSE06": 187}, "η": {"r²SCAN": 0.54, "LAK": 0.66, "HSE06": 0.63}}, {"nucleus": "¹¹⁵In of atom 19", "is": "a metal with a share of the trapped electrons", "neighbours": "O at 2.10, 2.10, 2.14, 2.29 and 2.32 Å; nearest metal Ga at 2.99 Å", "from_the_defect_Å": 2.0, "in_the_perfect_film": "O at 2.07, 2.10, 2.14, 2.17, 2.27 and 2.30 Å; nearest metal Ga at 3.03 Å", "moved_from_there_Å": 0.18, "s_electrons_gained_in_r²SCAN": 0.05, "in_the_perfect_film_in_r²SCAN": {"C_Q_MHz": -152, "η": 0.46}, "C_Q_MHz": {"r²SCAN": 68, "LAK": 74, "HSE06": 77}, "η": {"r²SCAN": 0.66, "LAK": 0.83, "HSE06": 0.82}}], "other_atoms_within_4_Å": {"columns": "the atom (and its neighbours), its distance from the defect in Å, C_Q in MHz in the perfect film in r²SCAN, the same here in r²SCAN, LAK and HSE06, and η here in r²SCAN", "rows": ["O 153 (In2Ga) 2.57 4.15 4.74 -4.36 4.93 0.93", "O 82 (In2Ga, was In2GaZn) 2.71 -1.87 3.07 2.81 3.14 0.29", "O 135 (InGa2Zn) 2.71 2.91 2.97 2.89 3.00 0.37", "In 16 (5 O) 2.72 94 195 193 200 0.10", "Zn 51 (4 O) 2.73 -23.7 21.2 21.5 21.4 0.63", "O 126 (InGaZn2) 2.91 -2.94 -2.34 2.26 2.49 0.99", "O 154 (InGa2) 3.04 5.59 5.73 5.38 5.93 0.75", "Ga 36 (5 O) 3.08 19.5 21.1 21.1 21.7 0.21", "O 132 (InGa3) 3.10 2.71 2.67 2.55 2.73 0.79", "O 115 (InGaZn) 3.16 4.38 4.55 4.25 4.73 0.37", "O 163 (InGa2, was InGa3) 3.46 -2.83 5.03 4.80 5.18 0.49", "Ga 43 (5 O) 3.52 -14.8 -17.3 17.3 -17.8 0.99", "O 130 (Ga2Zn, was InGa2Zn) 3.57 -2.65 4.22 4.00 4.36 0.38", "O 124 (GaZn2) 3.61 5.23 4.82 4.46 4.99 0.46", "Zn 57 (4 O) 3.71 16.9 17.1 17.5 17.5 0.86"]}, "run_times": ["r²SCAN ground state, with core levels and field gradients, in VASP, 2 runs (167 to 168 atoms): 551 to 1,044 s each on 16 vCPUs (AMD EPYC, Intel Xeon).", "LAK ground state, with core levels and field gradients, in VASP (167 atoms): 836 s on 16 vCPUs (AMD EPYC).", "HSE06 ground state, with core levels and field gradients, in VASP (167 atoms): 3,448 s on 16 vCPUs (AMD EPYC)."]}